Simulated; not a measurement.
{"formula": "LuBr2Cl", "space_group": "C2/m", "property": "effective masses", "method": {"name": "r²SCAN+rVV10 without spin–orbit coupling or phonons, as the bare bands' conductivity masses, averaged over each edge's carriers at 300 K", "program": "The DFT code and BoltzTraP2 26.3.1", "known_error": "In our tests against HSE06 with spin–orbit coupling, r²SCAN's mean masses were 8% off for the electrons of 12 semiconductors and 13% off for the holes of nine, which were mostly too light."}, "notes": ["The layers lie in the ab plane.", "A carrier's mass is the harmonic mean over directions.", "The distance to the next band is the least at one k-point, among the states within 0.1 eV of the edge.", "Coordinates of k are in the reciprocal axes of the conventional cell.", "The remaining notes are on the crystal's structure and ground state.", "The gap of a halide in r²SCAN+rVV10 is typically 25 to 35% too narrow, by our tests."], "structure": {"cell": {"a": 6.908, "b": 11.628, "c": 6.676, "beta": 109.54}, "sites": [["Lu", "4g", 0, 0.1647, 0], ["Br", "8j", 0.2454, 0.172, 0.7523], ["Cl", "4i", 0.2109, 0, 0.2329]], "relaxed_in": "r²SCAN+rVV10", "starting_structure": "a calculated one, made by putting other elements into a structure from the Materials Project or the Crystallography Open Database and relaxing it with the learned potential PET-OMat"}, "values": {"electron_mass_mₑ": 1.2, "electron_masses_by_direction_mₑ": {"at 12° from a": 0.93, "along b": 1.2, "at 12° from the normal to the ab plane": 1.7}, "electron_mass_within_layers_mₑ": 1.1, "electron_density_of_states_mass_mₑ": 2.5, "effective_density_of_conduction_states_at_300_K_per_cm3": 9.8e+19, "conduction_bottom_at": "zone-boundary point k = (0.5, 0.5, −0.5)", "distance_to_the_next_conduction_band_eV": 0.09, "hole_mass_mₑ": 1.6, "hole_masses_by_direction_mₑ": {"at 3° from [101]": 0.77, "at 5° from [10−1]": 2.8, "along b": 3.9}, "hole_mass_within_layers_mₑ": 2.0, "hole_density_of_states_mass_mₑ": 1.8, "effective_density_of_valence_states_at_300_K_per_cm3": 6.1e+19, "valence_top_at": "zone-boundary point k = (0, 1, 0)", "distance_to_the_next_valence_band_eV": 0.21}, "ground_state": {"method": "r²SCAN+rVV10", "program": "dft", "energy_above_hull_meV_per_atom": 4, "magnetic_order": "none"}, "run_times": {"this_property": ["r²SCAN+rVV10 single point with band energies, 5 runs (8 atoms, 36 k-points): from 7 s (bands at 68 k-points) to 13 s (bands at 292 k-points) on 16 vCPUs (Intel Xeon), summing to 51 s.", "BoltzTraP2, band interpolation and Boltzmann transport (8 atoms, 7 bands, 584 irreducible k-points): 7 s on 4 vCPUs (AMD EPYC).", "Together these used 14 vCPU-minutes."]}}